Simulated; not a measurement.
{"formula": "Ba2YSn2F11", "space_group": "P3_2", "property": "orbital make-up of the electronic states", "method": {"name": "r²SCAN, with Löwdin's projections of the states", "program": "our DFT code", "known_error": "In our tests on 61 crystals, our DFT code and VASP agreed within 0.05 eV on a centre and 1 point on a share nine times in ten, but another choice of orbitals often changes a share by 10 to 60% of itself, and typically moves a centre by 0.1 eV, or by 0.3 for an early metal's d and 0.7 for a metal's p."}, "notes": ["Our DFT code projects the states on free atoms' orbitals, made orthogonal by Löwdin's method, and our own script averages over energy, so counts and shares are approximate.", "A shell's centre is the mean energy of the middle 80% of its filled states, over all its element's atoms, and its marks are the means around their 10% and 90% points. Its count includes its share of the bonds, so a formally empty shell has one too.", "What a shell has below the lowest energy that is counted, as in the 2s bands of N, O and F, is left out, so its count can be short.", "Energies are from the valence-band top, and states are counted down to −12 eV, or −17 for Ba 5p and Sn 5s. A shell may have gaps between its marks, so its centre is a mean and needn't be a level. Weight in a distant band can pull a mark far out, and the centre too.", "The shares of the highest filled and the lowest empty state are means over any states that are degenerate with them. Those within 0.3 eV can differ, since a flatter band nearby can outweigh that state.", "The rest of the states lies in shells that aren't named, such as most elements' outer s, or in no orbital, as between the atoms. Most metals' empty p shells aren't projected on, so their neighbours' counts and shares take in part of that weight.", "The empty d shell of Ba is projected on for the shares, and not for the counts.", "The d shells of Ba and Y are wide enough to take in part of the neighbours' states, so their weight in the filled states can be too high.", "These states are calculated without spin–orbit coupling, which would split Ba 5p and Sn 5p.", "The remaining notes are on the crystal's structure and ground state.", "The gap of a halide in r²SCAN is typically 25 to 35% too narrow, by our tests."], "caution": "The crystal's structure or ground state is in some doubt; see the notes after the results.", "values": {"filled_shells": {"Ba 5p": {"electrons_per_atom": 5.9, "centre_eV": -10.87, "lower_mark_eV": -11.0, "upper_mark_eV": -9.8}, "Y 4d": {"electrons_per_atom": 1.0, "centre_eV": -4.38, "lower_mark_eV": -5.6, "upper_mark_eV": -3.3}, "Sn 5s": {"electrons_per_atom": 1.6, "centre_eV": -3.4, "lower_mark_eV": -7.0, "upper_mark_eV": -0.1}, "Sn 5p": {"electrons_per_atom": 0.9, "centre_eV": -3.55, "lower_mark_eV": -5.3, "upper_mark_eV": -0.3}, "F 2p": {"electrons_per_atom": 5.7, "centre_eV": -3.71, "lower_mark_eV": -5.2, "upper_mark_eV": -2.8}}, "shares_within_0.3_eV_of_the_valence_band_top_percent": {"Sn 5s": 50, "F 2p": 33, "Sn 5p": 14, "Ba 5d": 1, "the rest": 2}, "shares_within_0.3_eV_of_the_conduction_band_bottom_percent": {"Sn 5p": 62, "F 2p": 13, "Sn 5s": 8, "Ba 5d": 5, "Y 4d": 2, "the rest": 11}, "shares_of_the_highest_filled_state_percent": {"Sn 5s": 52, "F 2p": 32, "Sn 5p": 14, "the rest": 1}, "shares_of_the_lowest_empty_state_percent": {"Sn 5p": 62, "F 2p": 13, "Sn 5s": 7, "Ba 5d": 5, "Y 4d": 2, "the rest": 11}}, "structure": {"cell": {"a": 8.08, "c": 14.488}, "sites": [["Ba", "3a", -0.0069, 0.1502, 0], ["Ba", "3a", 0.4513, 0.1255, 0.7997], ["Y", "3a", 0.1567, 0.4746, 0.2154], ["Sn", "3a", 0.1176, 0.3984, 0.7234], ["Sn", "3a", 0.4394, 0.3495, 0.548], ["F", "3a", 0.0933, 0.6937, 0.4452], ["F", "3a", 0.1847, 0.0266, 0.5204], ["F", "3a", 0.0052, 0.8437, 0.0734], ["F", "3a", 0.1943, 0.838, 0.6847], ["F", "3a", 0.1737, 0.7477, 0.2358], ["F", "3a", 0.1874, 0.5374, 0.5856], ["F", "3a", 0.0969, 0.565, 0.0736], ["F", "3a", 0.2635, 0.0715, 0.9563], ["F", "3a", 0.5204, 0.1501, 0.6032], ["F", "3a", 0.5139, 0.2669, 0.4271], ["F", "3a", 0.4687, 0.2116, 0.2252]], "relaxed_in": "r²SCAN", "starting_structure": "a calculated one from the Materials Project"}, "ground_state": {"method": "r²SCAN", "program": "our DFT code", "energy_above_hull_meV_per_atom": 74, "magnetic_order": "none"}, "notes_on_the_results": {"notes": ["The highest energy at which Ba 5p holds most of the states is −10.68 eV, and the next band begins 3.55 eV above that.", "The remaining notes are on the crystal's structure and ground state.", "The crystal's relaxation moved far from the starting structure."]}, "run_times": {"this_property": ["Our DFT code, r²SCAN single point with density of states, 2 runs (48 atoms, 48 k-points, 256-point k-mesh for the density of states): 2.8 to 5.1 min each on 16 vCPUs.", "Of these, the runs added for the analysis of the shells (methods run: r²SCAN) used 82 vCPU-minutes.", "Of these, the runs added for the analysis of the band edges (methods run: r²SCAN) used 45 vCPU-minutes.", "A calculation may also rest on runs that weren't added for it."]}}